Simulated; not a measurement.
{"formula": "SrMgSn", "space_group": "P-62m", "property": "orbital make-up of the electronic states", "method": {"name": "r²SCAN, with Löwdin's projections of the states", "program": "our DFT code", "known_error": "In our tests on 61 crystals, our DFT code and VASP agreed within 0.05 eV on a centre and 1 point on a share nine times in ten, but another choice of orbitals often changes a share by 10 to 60% of itself, and typically moves a centre by 0.1 eV, or by 0.3 for an early metal's d and 0.7 for a metal's p."}, "notes": ["Our DFT code projects the states on free atoms' orbitals, made orthogonal by Löwdin's method, and our own script averages over energy, so counts and shares are approximate.", "A shell's centre is the mean energy of the middle 80% of its filled states, over all its element's atoms, and its marks are the means around their 10% and 90% points. Its count includes its share of the bonds, so a formally empty shell has one too.", "Energies are from the Fermi level, and states are counted down to −17 eV. A shell may have gaps between its marks, so its centre is a mean and needn't be a level. Weight in a distant band can pull a mark far out, and the centre too.", "Densities of states are of both spins, and are converged to about 5%, except beside narrow peaks and in dips. Those at the Fermi level are averaged over about 0.1 eV, so beside a steep edge they take in its tail.", "The rest of the states lies in shells that aren't named, such as most elements' outer s, or in no orbital, as between the atoms. Most metals' empty p shells aren't projected on, so their neighbours' counts and shares take in part of that weight.", "The empty d shell of Sr is projected on for the shares, and not for the counts.", "The d shell of Sr is wide enough to take in part of the neighbours' states, so its weight at the Fermi level can be too high.", "These states are calculated without spin–orbit coupling, which would split Sn 5p."], "caution": "The crystal's structure or ground state is in some doubt; see the notes after the results.", "values": {"filled_shells": {"Sn 5s": {"electrons_per_atom": 1.7, "centre_eV": -7.3, "lower_mark_eV": -8.0, "upper_mark_eV": -5.0}, "Sn 5p": {"electrons_per_atom": 4.4, "centre_eV": -1.79, "lower_mark_eV": -3.5, "upper_mark_eV": -0.8}}, "states_at_the_fermi_level_per_eV_per_atom": 0.016, "mean_states_per_eV_per_atom_in_ranges_from_the_fermi_level": {"−1.5 to 0 eV": 0.55, "−0.3 to 0 eV": 0.036, "0 to 0.3 eV": 0.022, "0 to 1.5 eV": 0.4}, "shares_at_the_fermi_level_percent": {"Sn 5p": 55, "Sr 4d": 24, "Sn 5s": 1, "the rest": 20}, "states_at_the_fermi_level_per_eV_per_atom_of_its_element": {"Sr 4d": 0.012, "Sn 5s": 0.001, "Sn 5p": 0.027}}, "structure": {"cell": {"a": 7.909, "c": 4.93}, "sites": [["Sr", "3f", 0.4276, 0, 0], ["Mg", "3g", 0.7515, 0, 0.5], ["Sn", "1a", 0, 0, 0], ["Sn", "2d", "1/3", "2/3", 0.5]], "relaxed_in": "r²SCAN", "starting_structure": "a calculated one from the Alexandria database"}, "ground_state": {"method": "r²SCAN", "program": "our DFT code", "energy_above_hull_meV_per_atom": 27, "magnetic_order": "none"}, "notes_on_the_results": {"notes": ["Within 1.5 eV of the Fermi level the density of states, per eV and atom and averaged over about 0.1 eV, is highest (1.03) at −1.30 eV. It stays above half of that from −1.93 to −0.63 eV, which reaches beyond those 1.5 eV. Within 1.5 eV of the Fermi level it is lowest (0.009) at +0.05 eV.", "The remaining notes are on the crystal's structure and ground state.", "The crystal lies 27 meV per atom above another structure of this formula, a measured one (COD 1523525) in space group Pnma.", "The ground state's bands, in r²SCAN, touch or overlap only slightly, and that functional can close a real gap."]}, "run_times": {"this_property": ["Our DFT code, r²SCAN single point with density of states, 2 runs (9 atoms, 150 k-points, 1,300-point k-mesh for the density of states): 21 to 22 s each on 16 vCPUs (AMD EPYC).", "Of these, the runs added for the analysis of the shells (methods run: r²SCAN) used 5.6 vCPU-minutes.", "Of these, the runs added for the analysis of the Fermi level (methods run: r²SCAN) used 5.9 vCPU-minutes.", "A calculation may also rest on runs that weren't added for it."]}}